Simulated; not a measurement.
{"subject": "A step of wet etching: the Si–O bond of Si(CH₃)(OH)₂–OSiH₃, attacked in water by H₂SO₄, with 3 further water molecules", "context": "The cluster is a free molecule that stands for one site of a low-k organosilicate, with no lattice to hold it. The etchant is met in hot sulfuric acid. Clusters and etchants are crossed systematically, so this needn't be a workable etch, and one step's rate isn't a film's etch rate.", "cluster_smiles": "C[Si:1](O)(O)[O:2][SiH3]", "etchant_smiles": "[OH:3]S(O)(=O)=O", "numbered_atoms": "1 is the centre, 2 leaves it, and 3 or an atom like it attacks. Protons on N, O, S and halogens are free to move, so the names are of the starting forms.", "total_charge": 0, "method": {"search": "A learned potential (OrbMol-v2), with a correction for the solvent that we fitted to DFT, searched at random for the complexes, intermediates and saddles, with protons passing directly or by way of the other molecules. It kept only paths on which the named etchant breaks the named bond, though a water may bind the centre too, and which leave the cluster's other bonds whole. So an attack by another of the molecules, on another bond or on a capping group may be faster. Most of that search ran on a quicker network that we taught to copy the potential, which then refined the lowest. All structures are closed shells, so no path by way of radicals, or of the solid's own electrons and holes, was searched.", "structures_and_vibrations": "B3LYP-D4 in PySCF, in a C-PCM continuum of water with SMD's radii (but at least 2 Å for metals), then converged the lowest candidates, followed each saddle downhill to both its ends by relaxations in short steps, and gave the vibrations, by differences of its forces. Its basis is def2-SVP on H to F, and def2-TZVP on heavier atoms without the main groups' f functions, with diffuse functions on N, chalcogens and halogens. Every structure, vibration and energy here is from DFT or beyond. ", "energies": "Final energies are single points by PySCF, in the def2-TZVPD basis with density fitting, in SMD's continuum of water at 25 °C, with SMD18's radii for Br and I and at least 2 Å for each metal. Elements past Kr have def2's scalar-relativistic core potentials, and there is no other relativity, no spin–orbit coupling and no counterpoise correction. The second continuum is C-PCM, with 1.2 times the van der Waals radii (1.32 Å for H, and at least 2.4 Å for metals) and no surface tensions. The values in a vacuum are on the same structures. There most ions with two or more negative charges don't bind their last electrons, which only the basis holds in. CCSD(T) is a composite estimate of its basis limit in a vacuum, with ωB97M-V's solvation energy added: Hartree–Fock in quadruple zeta, MP2's correlation extrapolated from triple and quadruple zeta (both by PySCF), and Psi4's DLPNO-CCSD(T) less its local MP2 in triple zeta, with its normal cut-offs, but for a tight one on pairs and looser ones on triples. The bases are jun-cc-pV(n+d)Z for H, B to F and Al to Cl, cc-pwCVnZ for the d block, and aug-cc-pwCVnZ less its highest diffuse shell for the heavier p block, with core potentials from Cu on. The d block's outer cores and the heavier p block's d shells are correlated, and other cores are frozen. On 14 small reactions of ours, the local approximation was 0.014 eV (0.6% of their mean size) from canonical CCSD(T) on average, and at most 0.04 eV (3%), and bound every complex a little too weakly.", "charges_and_bond_orders": "Charges, Wiberg's bond orders (both in intrinsic atomic orbitals) and frontier levels are ωB97M-V's in SMD. Atoms are numbered by their lines in that point's own structure, and angles are in degrees.", "free_energies": "A free energy adds to each method's energy the zero-point and thermal terms of a rigid rotor and harmonic oscillator, with Grimme's free-rotor entropy for soft modes, at 1 mol/L. Each state is the lowest arrangement that was found for it, with no symmetry number or entropy of conformers, so values are for one bond. Changes of conformer and of hydrogen bonds, the moves of protons away from an intermediate's centre or within the reactants' and products' complexes, and a metal's uptake of water are all taken to be fast.", "barriers_and_rates": "The barrier is the largest rise in free energy along the path, from the separate reactants, their complex, or any intermediate that is reached before that rise's top. B3LYP-D4, with estimated thermal terms, judges which minima off the path are so reached. But where such a minimum seemed deep enough to raise the barrier, and its way in lay within about 30 kJ/mol of that top, ωB97M-V at 25 °C settles it for all methods. Every method's barrier is along the path that is lowest by ωB97M-V, which needn't be its own lowest. Rates are Eyring's, with no tunnelling or recrossing. The continuum is that of pure water at 25 °C at every temperature, which is a rough stand-in for a hot or concentrated bath, and its own entropy is counted in the energy. Bringing molecules together costs a gas's entropy here, so a barrier from the separate reactants probably grows too fast with temperature, by roughly 15 kJ/mol in 100 K, and these rates give no reliable activation energy."}, "known_errors": "These calculations missed their check against measurements, in every method. On 31 measured rates of molecules in water, ωB97M-V's barriers are 13 kJ/mol (17%) off on average, which is over a hundredfold in rate. It orders 49 of 53 clearly different pairs of molecules' rates rightly, but its differences are about as far off as the measured ones are large. Against 19 etch rates of Si, Ge and their compounds, each taken as one site's barrier, it's 27 kJ/mol (30%) off, and orders only 16 of 21 clear pairs rightly, so it doesn't predict selectivities. Its 22 activation energies are 30 kJ/mol (51%) too low on average. No molecule tested an oxidation, fluoride's attack on Si, or any bond of Si or Ge but Si–O, and nothing tested HfO₂, ZrO₂, a low-k film or any III–V compound but AlN. For Si–O bonds, ωB97M-V's barriers are 13 kJ/mol (19%) too high on average for four methylsiloxanes with H₃O⁺ and OH⁻, but 30 (30%) too low against six etch rates of silica. In our own tests, three new searches in place of the one, with an earlier and less thorough way of following them up, moved 102 barriers by 4 kJ/mol (6%) on average, 13 of them by over 10, and by at most 26. Converging and vibrating the structures again in a triple-zeta basis on every atom moved 21 smaller cases' barriers by 1.2 kJ/mol (1.4%) on average, and by at most 4. The forces leave out the grid's response. Adding it, on a finer grid, moved 34 structures' free energies by 0.3 kJ/mol on average (0.4% of a typical barrier), and by at most 3.", "separate_reactants": {"about": "The zero of every level is the cluster alone at 1 mol/L, and the etchant together with its waters at 1 mol/L, each in the continuum. That leaves out the coming together of HSO₄⁻ and H₃O⁺ from a dilute bath, whose free energy is +21 kJ/mol by ωB97M-V at 1 mol/L, from three waters round each.", "cluster": {"centre": "Si2", "centre's_charge": 1.86, "centre's_neighbours": [{"atoms": "Si2–O5", "group": "O(Si), which leaves", "length_ang": 1.635, "bond_order": 0.72, "charge": -1.02, "hydrogen_bonds_accepted": 0}, {"atoms": "Si2–C1", "group": "CH₃", "length_ang": 1.839, "bond_order": 0.8, "charge": -0.94, "angle_from_the_leaving_atom": 112}, {"atoms": "Si2–O3", "group": "OH", "length_ang": 1.648, "bond_order": 0.75, "charge": -0.91, "hydrogen_bonds_accepted": 0, "angle_from_the_leaving_atom": 110}, {"atoms": "Si2–O4", "group": "OH", "length_ang": 1.653, "bond_order": 0.74, "charge": -0.92, "hydrogen_bonds_accepted": 0, "angle_from_the_leaving_atom": 104}], "highest_filled_eV": -10.98, "lowest_empty_eV": 0.73}, "etchant_with_its_waters": {"molecules": "HSO₄⁻ + H₃O⁺ + 2 H₂O", "highest_filled_eV": -10.471, "imaginary_modes_counted_as_real_per_cm": ["7i"]}}, "mechanism": "associative: the centre takes a new group, and the bond breaks afterwards", "lowest_path_found": [{"point": "the reactants' complex", "molecules": "Si₂CH₈O₃ + HSO₄⁻ + H₃O⁺ + 2 H₂O", "free_energy_at_25_C_kJ_per_mol": {"ωB97M-V": 11.4, "PBE0-D3(BJ)": 3.9, "r²SCAN-D4": 6.9, "LC-ωPBE-D3(BJ)": 10.3, "ωB97M-V in C-PCM": 6.8}, "energy_without_thermal_terms_by_ωB97M-V_kJ_per_mol": -56.3, "centre": "Si2", "centre's_charge": 1.84, "centre's_neighbours": [{"atoms": "Si2–O5", "group": "O(Si), which leaves", "length_ang": 1.625, "bond_order": 0.75, "charge": -1.01, "hydrogen_bonds_accepted": 0}, {"atoms": "Si2–C1", "group": "CH₃", "length_ang": 1.837, "bond_order": 0.81, "charge": -0.94, "angle_from_the_leaving_atom": 112}, {"atoms": "Si2–O3", "group": "OH", "length_ang": 1.655, "bond_order": 0.72, "charge": -0.9, "hydrogen_bonds_accepted": 1, "angle_from_the_leaving_atom": 106}, {"atoms": "Si2–O4", "group": "OH", "length_ang": 1.658, "bond_order": 0.71, "charge": -0.88, "hydrogen_bonds_accepted": 1, "angle_from_the_leaving_atom": 110}]}, {"point": "saddle 1", "what": "Between the two ends of its descents, Si2–O10 forms and H24 moves from O13 to O3.", "unstable_mode_per_cm": "79i", "that_mode_mostly_changes": ["Si2–O10"], "free_energy_at_25_C_kJ_per_mol": {"ωB97M-V": 60.4, "PBE0-D3(BJ)": 63.6, "r²SCAN-D4": 62.6, "LC-ωPBE-D3(BJ)": 62.6, "ωB97M-V in C-PCM": 51.5}, "energy_without_thermal_terms_by_ωB97M-V_kJ_per_mol": -8.5, "centre": "Si2", "centre's_charge": 1.78, "centre's_neighbours": [{"atoms": "Si2–O5", "group": "O(Si), which leaves", "length_ang": 1.654, "bond_order": 0.69, "charge": -1.0, "hydrogen_bonds_accepted": 1}, {"atoms": "Si2–C1", "group": "CH₃", "length_ang": 1.846, "bond_order": 0.83, "charge": -0.92, "angle_from_the_leaving_atom": 118}, {"atoms": "Si2–O3", "group": "OH₂", "length_ang": 1.841, "bond_order": 0.45, "charge": -0.7, "hydrogen_bonds_accepted": 0, "angle_from_the_leaving_atom": 94}, {"atoms": "Si2–O4", "group": "OH", "length_ang": 1.635, "bond_order": 0.8, "charge": -0.91, "hydrogen_bonds_accepted": 0, "angle_from_the_leaving_atom": 117}, {"atoms": "Si2–O10", "group": "O(S)", "length_ang": 2.132, "bond_order": 0.28, "charge": -0.95, "hydrogen_bonds_accepted": 0, "angle_from_the_leaving_atom": 86}], "other_changing_bonds": [{"atoms": "O3–H24", "length_ang": 1.046, "bond_order": 0.61}, {"atoms": "O13–H24", "length_ang": 1.482, "bond_order": 0.21}]}, {"point": "intermediate 1", "what": "an adduct", "molecules": "Si₂CH₉SO₇⁻ + H₃O⁺ + 2 H₂O", "free_energy_at_25_C_kJ_per_mol": {"ωB97M-V": 56.1, "PBE0-D3(BJ)": 57.0, "r²SCAN-D4": 56.3, "LC-ωPBE-D3(BJ)": 56.1, "ωB97M-V in C-PCM": 54.2}, "energy_without_thermal_terms_by_ωB97M-V_kJ_per_mol": -16.6, "centre": "Si2", "centre's_charge": 1.77, "centre's_neighbours": [{"atoms": "Si2–O5", "group": "O(Si), which leaves", "length_ang": 1.64, "bond_order": 0.71, "charge": -1.01, "hydrogen_bonds_accepted": 0}, {"atoms": "Si2–C1", "group": "CH₃", "length_ang": 1.854, "bond_order": 0.81, "charge": -0.91, "angle_from_the_leaving_atom": 122}, {"atoms": "Si2–O3", "group": "OH", "length_ang": 1.672, "bond_order": 0.72, "charge": -0.88, "hydrogen_bonds_accepted": 1, "angle_from_the_leaving_atom": 116}, {"atoms": "Si2–O4", "group": "OH₂", "length_ang": 2.022, "bond_order": 0.32, "charge": -0.71, "hydrogen_bonds_accepted": 0, "angle_from_the_leaving_atom": 84}, {"atoms": "Si2–O10", "group": "O(S)", "length_ang": 1.824, "bond_order": 0.49, "charge": -0.95, "hydrogen_bonds_accepted": 0, "angle_from_the_leaving_atom": 95}]}, {"point": "saddle 2", "what": "Between the two ends of its descents, Si2–O5 breaks and H29 moves from O14 to O5.", "unstable_mode_per_cm": "523i", "that_mode_mostly_changes": ["O5–H29", "O14–H29"], "free_energy_at_25_C_kJ_per_mol": {"ωB97M-V": 81.3, "PBE0-D3(BJ)": 81.4, "r²SCAN-D4": 78.3, "LC-ωPBE-D3(BJ)": 80.3, "ωB97M-V in C-PCM": 70.6}, "energy_without_thermal_terms_by_ωB97M-V_kJ_per_mol": 18.7, "centre": "Si2", "centre's_charge": 1.76, "centre's_neighbours": [{"atoms": "Si2–O5", "group": "O(Si), which leaves", "length_ang": 1.864, "bond_order": 0.45, "charge": -0.92, "hydrogen_bonds_accepted": 1}, {"atoms": "Si2–C1", "group": "CH₃", "length_ang": 1.857, "bond_order": 0.82, "charge": -0.92, "angle_from_the_leaving_atom": 94}, {"atoms": "Si2–O3", "group": "OH", "length_ang": 1.656, "bond_order": 0.76, "charge": -0.89, "hydrogen_bonds_accepted": 0, "angle_from_the_leaving_atom": 91}, {"atoms": "Si2–O4", "group": "OH₂", "length_ang": 1.9, "bond_order": 0.41, "charge": -0.71, "hydrogen_bonds_accepted": 0, "angle_from_the_leaving_atom": 175}, {"atoms": "Si2–O10", "group": "O(S)", "length_ang": 1.697, "bond_order": 0.62, "charge": -0.95, "hydrogen_bonds_accepted": 0, "angle_from_the_leaving_atom": 88}], "other_changing_bonds": [{"atoms": "O5–H29", "length_ang": 1.243, "bond_order": 0.38}, {"atoms": "O14–H29", "length_ang": 1.18, "bond_order": 0.45}]}, {"point": "the products' complex", "molecules": "SiCH₅SO₆⁻ + SiH₄O + H₃O⁺ + 2 H₂O", "free_energy_at_25_C_kJ_per_mol": {"ωB97M-V": 33.7, "PBE0-D3(BJ)": 28.0, "r²SCAN-D4": 29.3, "LC-ωPBE-D3(BJ)": 34.7, "ωB97M-V in C-PCM": 27.2}, "energy_without_thermal_terms_by_ωB97M-V_kJ_per_mol": -35.0, "centre": "Si2", "centre's_charge": 1.83, "centre's_neighbours": [{"atoms": "Si2–O5", "group": "OH(Si), which leaves", "length_ang": 3.534, "bond_order": 0, "charge": -0.89, "hydrogen_bonds_accepted": 1}, {"atoms": "Si2–C1", "group": "CH₃", "length_ang": 1.831, "bond_order": 0.84, "charge": -0.93}, {"atoms": "Si2–O3", "group": "OH", "length_ang": 1.654, "bond_order": 0.72, "charge": -0.88, "hydrogen_bonds_accepted": 1}, {"atoms": "Si2–O4", "group": "OH", "length_ang": 1.626, "bond_order": 0.81, "charge": -0.91, "hydrogen_bonds_accepted": 0}, {"atoms": "Si2–O11", "group": "O(S)", "length_ang": 1.689, "bond_order": 0.64, "charge": -0.95, "hydrogen_bonds_accepted": 0}]}], "barrier": {"at_25_C_kJ_per_mol": {"ωB97M-V": 81.3, "PBE0-D3(BJ)": 81.4, "r²SCAN-D4": 78.3, "LC-ωPBE-D3(BJ)": 80.3, "ωB97M-V in C-PCM": 70.6}, "range_over_the_methods_kJ_per_mol": 10.8, "that_range_as_percent_of_ωB97M-V's_barrier": 13, "by_ωB97M-V_it_runs": "from the separate reactants to saddle 2", "its_parts_by_ωB97M-V_kJ_per_mol": {"energy_in_a_vacuum": -100.0, "the_continuum": 118.8, "zero_point_energy": 4.9, "thermal_enthalpy": -1.0, "minus_T_times_entropy": 58.7}, "the_same_rise_by_the_structures'_B3LYP-D4_kJ_per_mol": 79.2}, "rates": [{"celsius": 25, "barrier_by_ωB97M-V_kJ_per_mol": 81.3, "log10_of_the_rate_per_second_with_1_mol_per_L_of_etchant_with_its_parts_together": {"ωB97M-V": -1.5, "PBE0-D3(BJ)": -1.5, "r²SCAN-D4": -0.9, "LC-ωPBE-D3(BJ)": -1.3, "ωB97M-V in C-PCM": 0.4}}, {"celsius": 80, "barrier_by_ωB97M-V_kJ_per_mol": 92.1, "log10_of_the_rate_per_second_with_1_mol_per_L_of_etchant_with_its_parts_together": {"ωB97M-V": -0.8, "PBE0-D3(BJ)": -0.8, "r²SCAN-D4": -0.3, "LC-ωPBE-D3(BJ)": -0.6, "ωB97M-V in C-PCM": 0.8}}, {"celsius": 160, "barrier_by_ωB97M-V_kJ_per_mol": 107.6, "log10_of_the_rate_per_second_with_1_mol_per_L_of_etchant_with_its_parts_together": {"ωB97M-V": 0.0, "PBE0-D3(BJ)": 0.0, "r²SCAN-D4": 0.3, "LC-ωPBE-D3(BJ)": 0.1, "ωB97M-V in C-PCM": 1.3}}], "another_path": {"mechanism": "associative: the centre takes a new group, and the bond breaks afterwards", "points": ["the reactants' complex", {"point": "saddle 3", "what": "Between the two ends of its descents, Si2–O10 forms and H29 moves from O14 to O5.", "unstable_mode_per_cm": "275i", "that_mode_mostly_changes": ["O14–H29", "O5–H29"], "free_energy_at_25_C_kJ_per_mol": {"ωB97M-V": 82.4, "PBE0-D3(BJ)": 81.6, "r²SCAN-D4": 78.7, "LC-ωPBE-D3(BJ)": 83.8, "ωB97M-V in C-PCM": 73.2}, "energy_without_thermal_terms_by_ωB97M-V_kJ_per_mol": 15.4, "centre": "Si2", "centre's_charge": 1.76, "centre's_neighbours": [{"atoms": "Si2–O5", "group": "OH(Si), which leaves", "length_ang": 1.848, "bond_order": 0.45, "charge": -0.88, "hydrogen_bonds_accepted": 0}, {"atoms": "Si2–C1", "group": "CH₃", "length_ang": 1.852, "bond_order": 0.82, "charge": -0.91, "angle_from_the_leaving_atom": 98}, {"atoms": "Si2–O3", "group": "OH", "length_ang": 1.657, "bond_order": 0.75, "charge": -0.89, "hydrogen_bonds_accepted": 1, "angle_from_the_leaving_atom": 90}, {"atoms": "Si2–O4", "group": "OH", "length_ang": 1.667, "bond_order": 0.72, "charge": -0.87, "hydrogen_bonds_accepted": 1, "angle_from_the_leaving_atom": 92}, {"atoms": "Si2–O10", "group": "O(S)", "length_ang": 2.047, "bond_order": 0.34, "charge": -0.95, "hydrogen_bonds_accepted": 0, "angle_from_the_leaving_atom": 175}], "other_changing_bonds": [{"atoms": "O5–H29", "length_ang": 1.135, "bond_order": 0.49}, {"atoms": "O14–H29", "length_ang": 1.304, "bond_order": 0.34}]}, {"point": "intermediate 2", "what": "an adduct", "molecules": "Si₂CH₉SO₇⁻ + H₃O⁺ + 2 H₂O", "free_energy_at_25_C_kJ_per_mol": {"ωB97M-V": 67.7, "PBE0-D3(BJ)": 70.5, "r²SCAN-D4": 68.5, "LC-ωPBE-D3(BJ)": 67.3, "ωB97M-V in C-PCM": 64.5}, "energy_without_thermal_terms_by_ωB97M-V_kJ_per_mol": 3.4, "centre": "Si2", "centre's_charge": 1.76, "centre's_neighbours": [{"atoms": "Si2–O5", "group": "OH(Si), which leaves", "length_ang": 1.976, "bond_order": 0.33, "charge": -0.84, "hydrogen_bonds_accepted": 0}, {"atoms": "Si2–C1", "group": "CH₃", "length_ang": 1.854, "bond_order": 0.81, "charge": -0.92, "angle_from_the_leaving_atom": 89}, {"atoms": "Si2–O3", "group": "OH", "length_ang": 1.677, "bond_order": 0.7, "charge": -0.88, "hydrogen_bonds_accepted": 1, "angle_from_the_leaving_atom": 85}, {"atoms": "Si2–O4", "group": "OH", "length_ang": 1.662, "bond_order": 0.73, "charge": -0.89, "hydrogen_bonds_accepted": 0, "angle_from_the_leaving_atom": 83}, {"atoms": "Si2–O10", "group": "O(S)", "length_ang": 1.827, "bond_order": 0.51, "charge": -0.95, "hydrogen_bonds_accepted": 0, "angle_from_the_leaving_atom": 176}]}, {"point": "saddle 4", "what": "Between the two ends of its descents, Si2–O5 breaks.", "unstable_mode_per_cm": "62i", "that_mode_mostly_changes": ["Si2–O5"], "free_energy_at_25_C_kJ_per_mol": {"ωB97M-V": 64.6, "PBE0-D3(BJ)": 67.9, "r²SCAN-D4": 68.4, "LC-ωPBE-D3(BJ)": 66.0, "ωB97M-V in C-PCM": 58.2}, "energy_without_thermal_terms_by_ωB97M-V_kJ_per_mol": 7.4, "note": "By ωB97M-V, with the thermal terms, it lies under a neighbouring minimum, and so is no barrier from that side.", "centre": "Si2", "centre's_charge": 1.79, "centre's_neighbours": [{"atoms": "Si2–O5", "group": "OH(Si), which leaves", "length_ang": 2.206, "bond_order": 0.22, "charge": -0.86, "hydrogen_bonds_accepted": 0}, {"atoms": "Si2–C1", "group": "CH₃", "length_ang": 1.849, "bond_order": 0.81, "charge": -0.92, "angle_from_the_leaving_atom": 85}, {"atoms": "Si2–O3", "group": "OH", "length_ang": 1.674, "bond_order": 0.69, "charge": -0.85, "hydrogen_bonds_accepted": 1, "angle_from_the_leaving_atom": 83}, {"atoms": "Si2–O4", "group": "OH", "length_ang": 1.645, "bond_order": 0.76, "charge": -0.9, "hydrogen_bonds_accepted": 0, "angle_from_the_leaving_atom": 80}, {"atoms": "Si2–O10", "group": "O(S)", "length_ang": 1.757, "bond_order": 0.57, "charge": -0.95, "hydrogen_bonds_accepted": 0, "angle_from_the_leaving_atom": 176}]}, "the products' complex"], "barrier_at_25_C_kJ_per_mol": {"ωB97M-V": 82.4, "PBE0-D3(BJ)": 81.6, "r²SCAN-D4": 78.7, "LC-ωPBE-D3(BJ)": 83.8, "ωB97M-V in C-PCM": 73.2}}, "net_reaction": {"about": "That bond's reaction with the neutral reagent, between separate molecules in the continuum with no explicit water, each at 1 mol/L but for water, which is pure. Against eight measured equilibria, ωB97M-V's net reactions are 28 kJ/mol (109%) too favourable for the four in which HF replaces a borate's OH, and 6 (47%) off on average for the rest.", "smiles": "C[Si](O)(O)O[SiH3] + O=S(=O)(O)O >> C[Si](O)(O)OS(=O)(=O)O + O[SiH3]", "free_energy_at_25_C_kJ_per_mol": {"ωB97M-V": 9.0, "PBE0-D3(BJ)": 9.0, "r²SCAN-D4": 9.6, "LC-ωPBE-D3(BJ)": 9.0, "CCSD(T)": 10.5, "ωB97M-V in C-PCM": 10.7}, "energy_without_thermal_terms_by_ωB97M-V_kJ_per_mol": 5.0}, "other_saddles_or_held_points": {"about": "These are the structures' own B3LYP-D4 energies, with no thermal terms, above the reactants' complex. None is on the paths above.", "list": [{"between": ["the reactants' complex", "the products' complex"], "is_a_saddle": true, "energy_kJ_per_mol": 87.9, "changing_bonds_ang": ["Si–O 1.86", "Si–O 1.91", "O–H 1.26", "O–H 1.49", "O–H 1.04", "O–H 1.17"]}]}, "starts_in_the_search": 8605, "series": ["Si–OSiH₃, with OH or CH₃ on the centre, in which what changes is the number of CH₃ groups on the centre", "Si(OH)₂R–OSiH₃, in which what changes is the group R on the centre", "Si(CH₃)(OH)₂–OSiH₃ with each etchant"], "structures_ang": {"the separate cluster": ["C -0.397 -0.706 -1.971", "Si 0.187 -0.639 -0.228", "O 1.637 -1.423 -0.179", "O -0.876 -1.294 0.856", "O 0.368 0.902 0.288", "Si 0.000 2.008 1.450", "H -0.552 -1.749 -2.290", "H -1.351 -0.166 -2.078", "H 0.341 -0.245 -2.646", "H 2.095 -1.509 0.671", "H -1.137 -2.221 0.750", "H 0.542 1.575 2.761", "H 0.614 3.298 1.059", "H -1.471 2.168 1.558"], "the reactants' complex": ["C -0.255 -2.482 -2.157", "Si -0.388 -1.346 -0.719", "O -1.280 0.002 -1.073", "O 1.145 -0.876 -0.298", "O -1.115 -2.043 0.556", "Si -1.929 -2.030 1.986", "O 1.599 2.788 -0.827", "S 1.626 2.078 -2.116", "O 2.368 2.790 -3.134", "O 0.286 1.658 -2.536", "O 2.470 0.749 -1.885", "O 0.410 2.250 1.413", "O 1.548 0.038 2.238", "O -1.989 1.589 1.001", "H 0.321 -3.384 -1.895", "H -1.254 -2.791 -2.502", "H 0.257 -1.976 -2.991", "H -0.813 0.664 -1.642", "H 1.992 0.114 -1.261", "H -3.275 -1.440 1.797", "H -1.174 -1.239 2.988", "H -2.056 -3.430 2.452", "H 0.855 1.426 1.789", "H -1.880 1.015 0.201", "H 2.465 0.116 2.547", "H 0.840 2.434 0.513", "H 1.315 -0.582 0.632", "H 1.069 -0.432 2.941", "H -0.596 2.019 1.253", "H -2.564 2.322 0.731"], "saddle 1": ["C -1.562 -1.320 2.204", "Si -0.359 -0.773 0.915", "O 0.320 -2.443 0.544", "O 1.167 -0.274 1.225", "O -0.935 -0.535 -0.617", "Si -2.292 0.156 -1.286", "O -0.251 3.134 0.041", "S -0.399 2.522 1.475", "O 0.951 2.333 2.008", "O -1.065 1.199 1.311", "O -1.238 3.444 2.202", "O 1.698 2.262 -1.331", "O 2.309 -2.542 -1.011", "O 1.352 -0.297 -2.252", "H -1.174 -1.055 3.201", "H -1.719 -2.408 2.174", "H -2.531 -0.817 2.077", "H -0.312 -3.129 0.269", "H 1.292 0.643 1.552", "H -2.022 1.559 -1.664", "H -3.424 0.082 -0.336", "H -2.603 -0.629 -2.502", "H 0.540 2.730 -0.501", "H 1.162 -2.514 -0.074", "H 2.150 -1.733 -1.558", "H 1.608 1.339 -1.679", "H 2.515 2.262 -0.806", "H 3.145 -2.386 -0.544", "H 0.481 -0.457 -1.830", "H 1.195 -0.349 -3.208"], "intermediate 1": ["C 0.718 2.412 1.960", "Si 0.245 0.946 0.928", "O -0.696 -0.287 1.552", "O 1.809 -0.081 1.694", "O 0.971 0.630 -0.509", "Si 1.198 1.069 -2.071", "O -3.098 0.422 0.438", "S -2.440 1.341 -0.503", "O -2.005 0.614 -1.724", "O -1.160 1.855 0.200", "O -3.228 2.512 -0.836", "O -0.459 -2.625 0.251", "O -1.511 -1.847 -1.896", "O 2.300 -2.360 0.450", "H 0.975 3.251 1.291", "H 1.570 2.228 2.627", "H -0.146 2.732 2.562", "H -1.660 -0.158 1.402", "H -0.851 -1.929 -2.608", "H 0.726 -0.012 -2.967", "H 0.502 2.337 -2.393", "H 2.654 1.259 -2.285", "H -1.075 -2.204 -1.010", "H -1.723 -0.833 -1.785", "H 2.712 -2.214 -0.416", "H -0.559 -1.837 0.851", "H -0.925 -3.363 0.677", "H 1.754 -0.289 2.641", "H 2.027 -0.945 1.222", "H 1.374 -2.626 0.257"], "saddle 2": ["C -1.154 1.334 1.563", "Si -0.624 0.055 0.326", "O -1.500 -1.246 -0.204", "O -0.073 -1.111 1.722", "O -1.163 1.076 -1.138", "Si -2.546 1.992 -1.365", "O 1.704 -1.948 -0.978", "S 2.194 -0.599 -0.727", "O 3.211 -0.524 0.313", "O 0.978 0.257 -0.200", "O 2.588 0.095 -1.958", "O 0.645 -3.549 1.035", "O 2.149 -0.352 2.910", "O 0.436 1.274 -2.947", "H -2.253 1.324 1.659", "H -0.737 1.150 2.562", "H -0.856 2.340 1.235", "H -1.932 -1.137 -1.063", "H 0.109 -2.076 1.495", "H -2.401 3.319 -0.726", "H -2.718 2.149 -2.826", "H -3.696 1.270 -0.774", "H 2.154 0.558 3.246", "H 2.677 -0.326 2.083", "H 1.303 0.851 -2.669", "H -0.071 -4.115 0.707", "H 1.091 -3.204 0.232", "H 0.706 -0.793 2.275", "H -0.339 1.158 -2.065", "H 0.117 0.781 -3.723"], "the products' complex": ["C 3.227 0.344 0.414", "Si 1.649 -0.012 -0.443", "O 0.704 -1.140 0.313", "O 1.907 -0.528 -1.963", "O -0.543 0.109 2.327", "Si 0.123 0.861 3.653", "O -0.944 1.384 -2.166", "S -0.670 1.932 -0.845", "O -0.584 3.375 -0.802", "O -1.573 1.380 0.182", "O 0.788 1.441 -0.431", "O -0.495 -1.124 -3.216", "O -3.143 -0.832 -0.296", "O -1.224 -2.300 -1.033", "H 3.853 -0.562 0.450", "H 3.036 0.676 1.447", "H 3.786 1.136 -0.108", "H 0.274 -0.841 1.158", "H 1.150 -0.816 -2.523", "H 0.863 -0.191 4.384", "H -0.939 1.437 4.514", "H 1.048 1.941 3.230", "H -1.017 0.659 1.655", "H -2.658 0.005 -0.103", "H -0.821 -0.213 -3.046", "H -0.720 -1.348 -4.133", "H -2.057 -1.756 -0.715", "H -3.544 -1.102 0.545", "H -1.019 -1.968 -1.971", "H -0.456 -1.950 -0.476"], "saddle 3": ["C 0.315 2.465 1.123", "Si 0.117 0.843 0.253", "O -0.655 -0.433 0.974", "O 0.455 0.728 -1.375", "O 1.748 0.098 0.700", "Si 2.777 0.386 2.011", "O -3.287 -0.001 0.551", "S -3.098 1.045 -0.453", "O -3.272 0.402 -1.867", "O -1.691 1.548 -0.397", "O -4.051 2.126 -0.399", "O -0.385 -2.761 -0.502", "O -1.312 -1.053 -2.516", "O 2.171 -2.009 -0.452", "H -0.351 2.499 1.999", "H 0.017 3.280 0.447", "H 1.341 2.671 1.459", "H -1.637 -0.389 1.008", "H -0.578 -0.433 -2.296", "H 3.626 -0.818 2.121", "H 3.594 1.586 1.733", "H 1.955 0.583 3.222", "H -1.154 -1.812 -1.911", "H -2.490 -0.253 -2.118", "H 2.508 -1.851 -1.350", "H -0.575 -2.070 0.175", "H -0.701 -3.601 -0.134", "H 1.379 0.543 -1.601", "H 1.956 -0.874 0.152", "H 1.278 -2.445 -0.557"], "intermediate 2": ["C 0.750 2.577 0.850", "Si -0.039 1.050 0.155", "O -0.543 -0.169 1.190", "O 0.067 0.697 -1.466", "O 1.714 0.141 0.211", "Si 2.551 -0.516 -1.100", "O -3.306 0.145 0.770", "S -3.042 1.095 -0.316", "O -2.814 0.378 -1.602", "O -1.700 1.801 0.022", "O -4.040 2.138 -0.452", "O -0.563 -2.617 0.083", "O -2.129 -2.085 -1.756", "O 2.669 -0.176 2.584", "H 1.516 2.949 0.152", "H 1.260 2.341 1.797", "H 0.021 3.378 1.033", "H -1.500 -0.140 1.395", "H -1.659 -2.178 -2.604", "H 2.883 0.546 -2.069", "H 3.794 -1.060 -0.504", "H 1.784 -1.608 -1.729", "H -0.963 -3.246 0.704", "H -2.410 -1.100 -1.668", "H 3.586 0.132 2.668", "H -1.444 -2.334 -0.959", "H -0.471 -1.760 0.580", "H -0.774 0.728 -1.952", "H 2.109 0.008 1.140", "H 2.695 -1.112 2.843"], "saddle 4": ["C -0.791 1.865 -0.489", "Si 0.326 0.576 0.226", "O 0.094 -1.010 -0.258", "O 1.826 0.979 0.769", "O 1.412 0.707 -1.690", "Si 3.040 1.055 -1.852", "O 1.324 0.462 3.389", "S -0.059 0.002 3.230", "O -0.156 -1.468 3.349", "O -0.491 0.346 1.765", "O -1.004 0.686 4.093", "O -3.552 -2.471 1.090", "O -1.006 -2.732 1.278", "O -0.121 0.577 -3.820", "H -1.204 1.535 -1.453", "H -1.623 2.090 0.193", "H -0.224 2.792 -0.669", "H 0.507 -1.272 -1.095", "H 1.930 0.891 1.741", "H 3.849 0.023 -1.170", "H 3.351 2.399 -1.320", "H 3.327 1.027 -3.308", "H -0.595 -2.117 0.574", "H -0.709 -2.312 2.157", "H -0.766 1.302 -3.813", "H -3.829 -1.582 1.366", "H -2.026 -2.635 1.218", "H -4.036 -3.077 1.675", "H 0.846 0.681 -2.521", "H 0.360 0.680 -4.656"]}, "run_times": ["search by a learned potential (OrbMol-v2) plus a model of solvation (30 atoms): 907 s on 32 vCPUs (AMD EPYC).", "convergence of saddles, with the descents to their ends, by B3LYP-D4 in C-PCM water, in PySCF, 7 runs (30 atoms): 691 to 1,801 s each on 16 vCPUs (AMD EPYC, Intel Xeon).", "relaxation of the lowest candidates by B3LYP-D4 in C-PCM water, in PySCF, 4 runs (30 atoms): 433 to 694 s each on 16 vCPUs (AMD EPYC, Intel Xeon).", "vibrations by B3LYP-D4 in C-PCM water, in PySCF, 8 runs (30 atoms): 705 to 1,039 s each on 32 vCPUs (AMD EPYC, Intel Xeon).", "def2-TZVPD single points in PySCF, in four functionals in SMD water, and in ωB97M-V also in C-PCM and a vacuum, 9 runs (30 atoms): 768 to 1,039 s each on 8 vCPUs (AMD EPYC, Intel Xeon).", "search by a learned potential (OrbMol-v2) plus a model of solvation, 3 runs (14 to 16 atoms): 100 to 403 s each on 16 vCPUs (AMD EPYC, Intel Xeon).", "relaxation of the lowest candidates by B3LYP-D4 in C-PCM water, in PySCF, 4 runs (6 to 16 atoms): 17 to 214 s each on 4 vCPUs (AMD EPYC).", "vibrations by B3LYP-D4 in C-PCM water, in PySCF, 3 runs (6 to 14 atoms): 21 to 393 s each on 4 vCPUs (AMD EPYC).", "vibrations by B3LYP-D4 in C-PCM water, in PySCF, 2 runs (15 to 16 atoms): 191 to 249 s each on 16 vCPUs (Intel Xeon).", "search by a learned potential (OrbMol-v2) plus a model of solvation, 2 runs (6 to 7 atoms): 18 to 141 s each on 4 vCPUs (AMD EPYC).", "relaxation of the lowest candidates by B3LYP-D4 in C-PCM water, in PySCF (15 atoms): 209 s on 8 vCPUs (Intel Xeon).", "def2-TZVPD single points in PySCF, in four functionals in SMD water, and in ωB97M-V also in C-PCM and a vacuum, 5 runs (6 to 16 atoms): 39 to 349 s each on 4 vCPUs (AMD EPYC, Intel Xeon)."]}